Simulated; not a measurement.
{"formula": "Ca3N2", "space_group": "R-3c", "property": "point defect", "of": {"defect": "interstitial Ca"}, "method": {"name": "HSE06 supercell at one k-point, with the atoms held where r²SCAN left them after a search in PBEsol, and corrected for its size", "program": "VASP 6.6.1, with our DFT code for the band gap and the permittivities, and pydefect 0.10.1 for the correction"}, "notes": ["Charges from +2 to 0 were calculated, in a supercell of 60 atoms whose images lie 10.9 Å apart. There, at one mean-value k-point, away from Γ, VASP relaxed six defect structures with PBEsol, and then, with r²SCAN, the best at each charge that the defect held. A relaxation stops, often at its first step in the second functional, once it is predicted to gain under 4 meV more in the first or 8 meV in the second, and that gain is counted. One that runs out of steps may have up to 50 meV left. The size correction (after Kumagai and Oba) uses a static permittivity of 13 to 20 by axis.", "Only the nearest neighbours are listed, so longer bonds may be left out.", "A shallow level's depth isn't the hybrid's own, since the model takes its mass and permittivity from the study in r²SCAN.", "The remaining notes are on the crystal's structure and ground state.", "A real form can lie above another if it is made at high pressure or temperature. DFT can also misrank two forms, as r²SCAN puts rutile above anatase, and hcp Co above bcc.", "The gap in r²SCAN is typically 20 to 30% too narrow, by our tests."], "caution": "Some of these results are doubtful; see the notes after them.", "values": {"host_band_gap_eV": 1.72, "stable_charges": [2, 1, 0], "further_charges_may_be_stable": true, "transition_levels": [{"charges": "+2/+1", "above_valence_band_eV": 1.64, "below_conduction_band_eV": 0.07, "kind": "shallow donor"}, {"charges": "+1/0", "above_valence_band_eV": 1.7, "below_conduction_band_eV": 0.02, "kind": "shallow donor"}]}, "structure": {"cell": {"a": 6.162, "c": 16.507}, "sites": [["Ca", "18e", 0.2991, 0, 0.25], ["N", "12c", 0, 0, 0.1461]], "relaxed_in": "r²SCAN", "starting_structure": "a calculated one from the Materials Project"}, "ground_state": {"method": "r²SCAN", "program": "our DFT code", "energy_above_hull_meV_per_atom": 17, "magnetic_order": "none"}, "notes_on_the_results": {"notes": ["VASP then ran HSE06 on two of the defect's structures and on the perfect cell, with the atoms held. Those are the states that were stable in r²SCAN or might become so, and the hybrid hasn't tested any other charge. The valence-band top is the perfect cell's highest level, moved by r²SCAN's step from its k-point to the true top, and the gap of 1.7 eV is HSE06's by our DFT code.", "As the Fermi level rises through the gap, the defect's charge goes from +2 to +1, then 0. (+2/+1) is shallow: no deeper state of its electron was found, and a hydrogen-like model with a calculated band mass of 0.3 free-electron masses binds it by roughly 0.071 eV. (+1/0) is shallow: no deeper state of its electron was found, and a hydrogen-like model with a calculated band mass of 0.3 free-electron masses binds it by roughly 0.018 eV. No negative state was found to be stable in the gap.", "Counting from the valence-band top, the study from r²SCAN's energies, in the same gap, has (+2/+1) shallow, about 0.071 eV from the conduction-band bottom by a hydrogen-like model; (+1/0) shallow, about 0.018 eV from the conduction-band bottom by a hydrogen-like model.", "At a charge of +2, it has 4 N at 2.41 to 2.54 Å and 3 Ca at 2.71 to 2.92 Å, and one Ca atom has moved 1.4 Å away from it.", "In HSE06 some of the charge is in a band at a charge of +1, so that state is left out.", "No run was made at a negative charge, since the search stops where PBEsol shows no level of the defect's own for more electrons, so such a state isn't ruled out.", "These further numbers aren't settled. A state at a charge of +1 isn't counted, since some of the charge is in a band. If it is counted, then by HSE06's own states, at +2 and +1, (+2/+1) lies 0.29 eV inside the conduction band. The energy of so spread an electron depends on the cell. At its one k-point, the perfect crystal's lowest empty level lies 0.74 eV above the conduction-band bottom, and the electron gains up to 0.12 eV by exchange with itself.", "The remaining notes are on the crystal's structure and ground state.", "The crystal lies 17 meV per atom above another structure of this formula, one from the Materials Project in space group Ia-3."], "on_the_method": {"known_error": "This sort of defect wasn't checked systematically, but donors' levels deeper than 0.1 eV were 0.3 eV from measured ones on average, and anion vacancies' 0.5 eV."}}, "run_times": {"this_property": ["Our DFT code, r²SCAN single point (10 atoms, 4×4×4 k-mesh): 5 s on 4 vCPUs (Intel Xeon 6975P-C).", "Our DFT code, HSE06 single point with band energies (10 atoms, 108 k-points, bands at 1 k-point): 48 s on 16 vCPUs (Intel Xeon).", "Our DFT code, r²SCAN single point with band energies (10 atoms, 100 k-points, bands at 4 k-points): 6 s on 4 vCPUs (Intel Xeon).", "Our DFT code, r²SCAN DFPT Γ-point phonons, permittivity and Born charges with their ground state (10 atoms, 5×5×5 k-mesh, further k-points of its own for the field's response): 27 s on 16 vCPUs (AMD EPYC).", "pydefect, finite-size charge corrections, 7 runs: 2 s each on 4 vCPUs, summing to 14 s.", "Its runs, timed or not, include those on the perfect crystal, and the semilocal search for the defect's structures."]}}